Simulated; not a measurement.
{"formula": "Cd4AsTe2I", "space_group": "I-42m", "property": "band gap", "method": {"name": "HSE06, without phonons or spin–orbit coupling, but for the values that name the coupling", "program": "dft", "known_error": "In our tests on 150 semiconductors to which it gave 1 to 4 eV, HSE06 missed the measured gap by 0.3 eV on average, and was up to about 1 eV too narrow in ionic ones."}, "notes": ["The change that spin–orbit coupling makes to the gap is from HSE06 made self-consistent with it.", "In our tests on 16 gaps under 4 eV, HSE06 with the coupling was 0.2 eV narrower than measured on average, and it can be 1 eV narrower in an ionic crystal."], "values": {"band_gap_eV": 1.51, "gap_type": "direct", "valence_top_at": "Γ", "conduction_bottom_at": "Γ", "least_direct_gap_eV": 1.51, "band_gap_with_spin_orbit_eV": 1.27, "least_direct_gap_with_spin_orbit_eV": 1.27}, "structure": {"cell": {"a": 6.471, "c": 12.959}, "sites": [["Cd", "8i", 0.2165, 0.2165, 0.125], ["As", "2a", 0, 0, 0], ["Te", "4d", 0, 0.5, 0.25], ["I", "2b", 0, 0, 0.5]], "relaxed_in": "r²SCAN+rVV10", "starting_structure": "a calculated one from the Alexandria database"}, "ground_state": {"method": "r²SCAN+rVV10", "program": "dft", "energy_above_hull_meV_per_atom": 15, "band_gap_eV": 1.11, "band_gap_with_spin_orbit_eV": 0.9, "magnetic_order": "none"}, "run_times": {"this_property": ["HSE06 single point with band energies (8 atoms, 75 k-points, bands at 5 k-points): 47 s on 16 vCPUs (Intel Xeon).", "HSE06 single point (8 atoms, 16 k-points): 8 s on 16 vCPUs (AMD EPYC).", "HSE06+SOC single point (8 atoms, 16 k-points): 77 s on 16 vCPUs (Intel Xeon).", "Together these used 35 vCPU-minutes."]}}